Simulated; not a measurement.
{"formula": "CuCrTiS4", "space_group": "Cm", "property": "relaxed structure and formation energy", "method": {"name": "r²SCAN", "program": "dft", "known_error": "On compounds other than oxides and halides in our tests, it missed measured formation enthalpies by 0.06 eV per atom and volumes by 1.6% on average. Its competing phases and elements may have used any of our builds. Put on one zero, their energies agreed within 0.13 meV per atom in nine of ten, but about one magnetic run in fifty ended in another state."}, "notes": ["A learned potential took the relaxation's first steps, and DFT finished it. No distortion of lower symmetry was looked for, except any that an order of spins or orbitals brings, so the crystal may be unstable against one.", "The hull is built from a list of measured and predicted phases of these elements, in the same method. Most of those were relaxed by a learned potential and then loosely by DFT, which in a few left the potential's cell as it was.", "In our tests the cohesive energies of 22 transition metals missed by 0.4 eV per atom on average, and a compound carries its elements' errors in proportion.", "A label such as S1 counts that element's sites, in the structure's order.", "The formation energy is relative to fcc Cu, antiferromagnetic bcc Cr, ω-Ti (lower in r²SCAN than its usual form) and orthorhombic S₈.", "Its gap is called direct or indirect in the zone of the magnetic cell, which is twice as large as the crystal's primitive cell and folds its bands.", "r²SCAN can choose the wrong magnetic order, or give one to a crystal that really has none."], "caution": "Some of these results are doubtful; see the notes after them.", "values": {"formation_energy_eV_per_atom": -1.071, "energy_above_hull_meV_per_atom": 80, "cohesive_energy_eV_per_atom": 4.48, "band_gap_eV": 0.21, "gap_is_direct": false, "least_direct_gap_eV": 0.25, "density_g_per_cm3": 4.11, "volume_Å3_per_atom": 16.84, "magnetic_order": "antiferromagnetic", "kind_of_order_is_decided_in_this_method": true, "net_moment_μB_per_formula_unit": 0.0, "dimensions_of_bonding": 3, "is_polar": true, "nearest_neighbours_Å": {"Ti–S": 2.37, "Cr–S": 2.4, "Cu–S": 2.41}, "neighbours": {"Cu": "6 S (2 at 2.41, 2 at 2.51 and 2 at 2.52 Å), 1 Ti at 2.93 Å and 1 Cr at 2.95 Å [CuS₆ octahedron, angles 86 to 94°]", "Cr": "6 S (3 at 2.40 and 3 at 2.43 Å) and 1 Cu at 2.95 Å [CrS₆ octahedron, angles 87 to 93°]", "Ti": "6 S (1 at 2.37, 2 at 2.39 and 3 at 2.49 Å) and 1 Cu at 2.93 Å [TiS₆ octahedron, angles 83 to 95°]", "S1": "2 Ti at 2.39 Å, 1 Cu at 2.41 Å and 1 Cr at 2.43 Å", "S2": "1 Cr at 2.40 Å, 2 Ti at 2.49 Å and 2 Cu at 2.51 Å", "S3": "2 Cr at 2.43 Å, 1 Ti at 2.49 Å and 2 Cu at 2.52 Å", "S4": "1 Ti at 2.37 Å, 2 Cr at 2.40 Å and 1 Cu at 2.41 Å"}, "shortest_distances_of_other_pairs_Å": {"Cr–Ti": 3.26, "Cu–Cu": 3.46, "Cr–Cr": 3.46, "Ti–Ti": 3.46}, "lowest_mixture_of_other_formulas": [{"formula": "Cu2CrTi3S8", "space_group": "R-3m", "share_of_atoms": 0.5, "formation_energy_eV_per_atom": -1.253, "structure_is_by_analogy": true}, {"formula": "Cu2Cr3TiS8", "space_group": "R-3m", "share_of_atoms": 0.5, "formation_energy_eV_per_atom": -1.019, "structure_is_by_analogy": true}], "energy_above_that_mixture_meV_per_atom": 65}, "measured": ["Measured on CuCrTiS4 (spinel, Fd-3m): density 3.93 g/cm³ (X-ray density)."], "structure": {"cell": {"a": 12.937, "b": 3.458, "c": 5.938, "beta": 117.42}, "sites": [["Cu", "2a", 0, 0, 0], ["Cr", "2a", 0.2571, 0, 0.2693], ["Ti", "2a", 0.7455, 0, 0.7231], ["S", "2a", 0.1238, 0, 0.4528], ["S", "2a", 0.367, 0, 0.0349], ["S", "2a", 0.6376, 0, 0.9796], ["S", "2a", 0.8772, 0, 0.548]], "relaxed_in": "r²SCAN", "before_relaxation": {"source": "a calculated one from the Alexandria database", "space_group": "Cm", "cell": {"a": 12.924, "b": 3.456, "c": 5.914, "beta": 117.08}, "sites": [["Cu", "2a", 0, 0, 0], ["Cr", "2a", 0.2566, 0, 0.274], ["Ti", "2a", 0.7477, 0, 0.7167], ["S", "2a", 0.1225, 0, 0.4526], ["S", "2a", 0.3657, 0, 0.0344], ["S", "2a", 0.6401, 0, 0.9832], ["S", "2a", 0.8805, 0, 0.545]]}}, "notes_on_the_results": {"notes": ["Through its 6 S, Cu shares faces with 1 Cr and 1 Ti, edges with 2 Cu, and corners with 6 Cr and 6 Ti. Through its 6 S, Cr shares a face with 1 Cu, edges with 2 Cr and 4 Ti, and corners with 6 Cu. Through its 6 S, Ti shares a face with 1 Cu, edges with 4 Cr and 2 Ti, and corners with 6 Cu.", "The crystal lies 80 meV per atom above another structure of this formula, one from the Materials Project in space group Imma. That structure has a formation energy of −1.151 eV per atom and 17.5 Å³ per atom, and is listed with 14 atoms in its primitive cell. On its own mesh of k-points, that structure's gap is zero in r²SCAN (a full calculation may find another magnetic order, and a gap that differs by about 1 eV).", "Calculated moments can open a gap as narrow as this crystal's in one that is really a metal, as r²SCAN's do in TaSe₂, though a real gap may also be wider."]}, "run_times": {"relaxation_and_ground_state": ["The learned potential PET-OMat, first guess at the structure, which DFT may not use (7 atoms): 13 s on 4 vCPUs (AMD EPYC).", "r²SCAN single point, 9 runs: from 13 s (7 atoms, 160 k-points, light settings) to 54 s (14 atoms, 80 k-points, spin-polarised, light settings) on 4 vCPUs (Intel Xeon), summing to 4.0 min.", "r²SCAN single point, 11 runs (spin-polarised): from 6 s (14 atoms, 100 k-points, light settings) to 53 s (28 atoms, 144 k-points) on 16 vCPUs, summing to 3.5 min.", "r²SCAN relaxation, 2 runs (spin-polarised): 10 s (7 atoms, 160 k-points, 6 steps) and 61 s (28 atoms, 50 k-points, 5 steps) on 16 vCPUs.", "r²SCAN single point with band energies, 3 runs (14 atoms, 288 k-points, spin-polarised): from 17 s (bands at 30 k-points) to 33 s (bands at 168 k-points) on 16 vCPUs (AMD EPYC), summing to 70 s.", "Together these used 1.8 vCPU-hours."]}}